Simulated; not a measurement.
{"formula": "BaIrGa3", "space_group": "Pm-3m", "property": "relaxed structure and formation energy", "method": {"name": "r²SCAN", "program": "dft", "known_error": "On alloys and other crystals with few anions or none in our tests, it missed measured formation enthalpies by 0.05 eV per atom and volumes by 1.5% on average. Its competing phases and elements may have used any of our builds. Put on one zero, their energies agreed within 0.13 meV per atom in nine of ten, but about one magnetic run in fifty ended in another state."}, "notes": ["A learned potential took the relaxation's first steps, and DFT finished it. No distortion of lower symmetry was looked for, except any that an order of spins or orbitals brings, so the crystal may be unstable against one.", "The values with spin–orbit coupling rest on a further run, with no atom moved. All the others leave it out.", "The hull is built from a list of measured and predicted phases of these elements, in the same method. Most of those were relaxed by a learned potential and then loosely by DFT, which in a few left the potential's cell as it was.", "In our tests the cohesive energies of 22 transition metals missed by 0.4 eV per atom on average, and a compound carries its elements' errors in proportion.", "The states at the Fermi level are averaged over about 0.1 eV.", "The formation energy is relative to bcc Ba, fcc Ir and α-Ga."], "structure": {"cell": {"a": 4.848}, "sites": [["Ba", "1a", 0, 0, 0], ["Ir", "1b", 0.5, 0.5, 0.5], ["Ga", "3c", 0, 0.5, 0.5]], "relaxed_in": "r²SCAN", "before_relaxation": {"source": "a calculated one from the Alexandria database", "space_group": "Pm-3m", "cell": {"a": 4.893}, "sites": [["Ba", "1a", 0, 0, 0], ["Ir", "1b", 0.5, 0.5, 0.5], ["Ga", "3c", 0, 0.5, 0.5]]}}, "values": {"formation_energy_eV_per_atom": -0.533, "energy_above_hull_meV_per_atom": 60, "cohesive_energy_eV_per_atom": 4.07, "band_gap_eV": 0.0, "states_at_fermi_level_per_eV_per_atom": 0.27, "unenhanced_sommerfeld_coefficient_mJ_per_K2_per_mol_of_atoms": 0.63, "density_g_per_cm3": 7.85, "volume_Å3_per_atom": 22.78, "magnetic_order": "none", "formation_energy_with_spin_orbit_eV_per_atom": -0.528, "band_gap_with_spin_orbit_eV": 0.0, "states_at_fermi_level_with_spin_orbit_per_eV_per_atom": 0.27, "dimensions_of_bonding": 3, "is_polar": false, "nearest_neighbours_Å": {"Ir–Ga": 2.42, "Ba–Ga": 3.43}, "neighbours": {"Ba": "12 Ga at 3.43 Å [cuboctahedron]", "Ir": "6 Ga at 2.42 Å [octahedron]", "Ga": "2 Ir at 2.42 Å (180° apart), 4 Ba at 3.43 Å and 8 Ga at 3.43 Å"}, "lowest_mixture_of_other_formulas": [{"formula": "BaIr2Ga3", "space_group": "Cmcm", "share_of_atoms": 0.6, "formation_energy_eV_per_atom": -0.632, "structure_is_from": "OQMD"}, {"formula": "BaGa4", "space_group": "I4/mmm", "share_of_atoms": 0.25, "formation_energy_eV_per_atom": -0.509, "structure_is_from": "the Materials Project"}, {"formula": "BaGa2", "space_group": "P6/mmm", "share_of_atoms": 0.15, "formation_energy_eV_per_atom": -0.577, "structure_is_from": "the Materials Project"}], "energy_above_that_mixture_meV_per_atom": 60}, "notes_on_the_results": {"notes": ["Another structure of this formula, one from OQMD in space group Imma, lies 60 meV per atom below the crystal. That structure has a formation energy of −0.593 eV per atom and 22.2 Å³ per atom, and is listed with 10 atoms in its primitive cell. On its own mesh of k-points, that structure's gap is zero in r²SCAN.", "No lower state came from starting with parallel or opposed spins.", "Its electrons could fill whole bands, but these overlap the next by at least 1.05 eV."]}, "run_times": {"relaxation_and_ground_state": ["The learned potential PET-MAD, first guess at the structure, which DFT may not use (5 atoms): 9 s on 4 vCPUs (AMD EPYC).", "r²SCAN single point, 10 runs: from 4 s (5 atoms, 250 k-points, light settings) to 11 s (10 atoms, 216 k-points, spin-polarised, light settings) on 4 vCPUs, summing to 74 s.", "r²SCAN relaxation (5 atoms, 500 k-points, 4 steps): 7 s on 4 vCPUs (AMD EPYC).", "r²SCAN single point with band energies (5 atoms, 500 k-points, bands at 85 k-points): 7 s on 4 vCPUs (AMD EPYC).", "r²SCAN single point with density of states (5 atoms, 256 k-points, 2,048-point k-mesh for the density of states): 9 s on 4 vCPUs (AMD EPYC).", "r²SCAN+SOC single point with density of states (5 atoms, 256 k-points, 2,048-point k-mesh for the density of states): 11 s on 16 vCPUs (AMD EPYC).", "Together these used 10 vCPU-minutes."]}}